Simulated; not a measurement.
{"formula": "ZrMnNiAl5", "space_group": "I4mm", "property": "optical response and colour of a metal", "method": {"name": "r²SCAN", "program": "dft", "known_error": "In our tests on 21 metals, its reflectance near 633 nm missed the measured one by 4 percentage points in the median, but by 19 to 28 in copper, TiN and AuAl₂, and in an earlier test by 38 in VN."}, "notes": ["The spectrum is that of independent particles, without local fields or spin–orbit coupling. The free electrons' damping isn't calculated, but taken as 0.1 eV. The transitions between bands are smeared by 0.1 eV, and their lifetimes, which would smooth peaks and dips, are left out.", "A reflectance is a flat surface's at normal incidence, and the colour is that of its mirror reflection in daylight. They and ε are means over polarisations. The film is free-standing and has that mean ε, and the sunlight is AM1.5G. The sphere is far smaller than the wavelength, and a value for a range is a mean over photon energy.", "These are the figures of the magnetic order that is given, and can change much with that order. The plasma energy and colour can be far off if the moments are false.", "The lowest plasmon is taken as the first energy at which ε₁ rises through zero with an ε₂ under 2, or under 5 if that zero is sharp. The strongest peak of energy loss can lie far higher. Over 8 eV ε₁ often grazes zero, so the plasmon can be many eV wide, and another zero could have counted. Its energy hasn't been tested against measurement.", "The remaining notes are on the crystal's structure and ground state.", "r²SCAN can give a metal moments that are too large, or that the real one lacks, and can choose the wrong order."], "values": {"unscreened_plasma_energy_of_free_electrons_eV": 3.34, "least_unscreened_plasma_energy_over_polarisations_eV": 2.5, "polarisation_of_plasmon_and_onset": "across c", "lowest_plasmon_eV": 17.02, "interband_onset_eV": null, "reflectance_percent": {"450 nm": 49, "550 nm": 51, "633 nm": 55, "650 nm": 55}, "permittivity_at_633_nm": {"ε1": 1.9, "ε2": 23}, "interband_ε2": {"0.5 eV": 30, "0.75 eV": 29, "1 eV": 35, "1.25 eV": 32, "1.5 eV": 27, "2 eV": 22, "3 eV": 17, "5 eV": 12}, "colour_CIELAB": {"L*": 77, "a*": 2, "b*": 2, "C*": 3}, "sunlight_absorbed_by_an_opaque_piece_percent": 45, "daylight_through_a_10_nm_film_percent": 22, "width_of_hyperbolic_range_eV": 0.0, "absorption_of_a_small_sphere_in_water_um2_per_um3": {"400 to 700 nm": 12, "700 to 1350 nm": 4.3}, "mean_interband_ε2_from_800_to_2500_nm": 31}, "structure": {"cell": {"a": 4.012, "c": 14.897}, "sites": [["Zr", "2a", 0, 0, 0], ["Mn", "2a", 0, 0, 0.241], ["Ni", "2a", 0, 0, 0.7574], ["Al", "2a", 0, 0, 0.4927], ["Al", "4b", 0, 0.5, 0.1405], ["Al", "4b", 0, 0.5, 0.3533]], "relaxed_in": "r²SCAN", "starting_structure": "a calculated one from the Open Quantum Materials Database"}, "ground_state": {"method": "r²SCAN", "program": "dft", "energy_above_hull_meV_per_atom": 55, "magnetic_order": "ferromagnetic"}, "notes_on_the_results": {"notes": ["The free electrons' plasma energy is 3.34 eV (3.7 across c and 2.5 along c). The plasmon is given for light polarised across c, where the crystal conducts best. That polarisation's ε₁ first rises through zero at 0.69 eV, but with an ε₂ of 28 that is too damped to count as a plasmon. The lowest zero that is sharp, or has little loss, is the plasmon at 17.02 eV.", "Up to 8 eV, the mean ε₂ of the transitions between bands has a local peak of 35 at 1.0 eV. For light polarised across c, the ε₂ of the transitions between bands is already over 1 at 0.3 eV, the lowest energy that is looked at, so no onset is given. A clear window, in which it stays under 1 just above the plasmon, is looked for only where the plasmon lies under 5 eV.", "The absorption of a small sphere of it in water has no strong, clear peak between 0.5 and 5 eV, but rises to 45 μm² per μm³ by 5 eV. The sphere's plasmon needs ε₁ near −3.5 and a small ε₂.", "From 2.80 eV to 4.23 eV, ε₁ is negative for one polarisation and positive for another, and that is the widest of several such stretches. But to count as hyperbolic it has to be larger in size than ε₂ in both, and no such range is 0.05 eV wide. Within that stretch it comes nearest at 3.52 eV, where ε is 2.8 + 15i across c and −4.3 + 18i along c."]}, "run_times": {"this_property": ["r²SCAN single point with independent-particle optics (8 atoms, 800 k-points, 400-point k-mesh for the optics, 85 bands, k·p interpolation between the k-points, spin-polarised): 1.9 min on 4 vCPUs (AMD EPYC)."]}}